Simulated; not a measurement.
{"property": "formation energy and charge levels of a defect in a 2D semiconductor or insulator", "host": "monolayer SnS₂ (1T)", "formula": "SnS2", "defect": "Ga on a site of Sn beside a vacancy on a site of S", "symbol": "Ga_Sn–v_S", "series": ["Atoms on a site of Sn, beside a vacancy on a site of S, in monolayer SnS₂, with what is put in changing", "Monolayers with Ga on the site of a cation beside a vacancy on the site of an anion, with the host changing"], "method": "Plane-wave PAW DFT in our DFT code, on a free-standing monolayer that repeats only in its plane, with no symmetry and no vibrations. r²SCAN+rVV10 made 72 rough relaxations in a cell of 36 sites at one k-point, from different sites, remade bonds, random moves and net spins, and from the lowest neutral shapes among 120 relaxations in the learned potential PET-MAD and in another. r²SCAN+rVV10 relaxed the lowest few at each charge in the main cell of 108 sites at Γ, and HSE06, which has no dispersion here, relaxed the lowest few of those, and each charge's shape at the next. r²SCAN+rVV10 also tried HSE06's lowest. rev-vdW-DF2 relaxed only r²SCAN+rVV10's lowest, or failing that HSE06's. Each of these three functionals has its own lattice, which is held. Forces were brought under 0.025 eV/Å. The charges from −2 to +2 were tried. The screened hybrid is a single point on HSE06's structure. It is r²SCAN with a share of exact exchange that follows the sheet's calculated screening, from 13% at short range to 100% at long range. Spin–orbit coupling is only in the values that name it, which are single points with any moment along the normal. Each listed charge's lowest state in the main cell was tested by our DFT code's search for lower electronic states. A charged cell is corrected to a lone defect by our own form of the dielectric-slab correction (after Komsa and others, Phys. Rev. X 4, 031044), with r²SCAN+rVV10's static polarisabilities and the far atoms' potentials.", "lab_check_and_known_error": "This kind missed its lab check for levels, sites and ionisation energies, and passed it for the type of doping. The levels were measured by tunnelling in Mo and W dichalcogenides on substrates, while these sheets are free, and are themselves uncertain by 0.1 to 0.35 eV. With spin–orbit shifts added, HSE06's one-electron levels missed 21 measured depths by 0.30 eV on average (14% of the gap, against a mark of 10%), mostly by being shallower, and ordered 87% of clearly different pairs rightly. Its charge transition levels missed 12 by 0.29 eV (15%), the screened hybrid's by 0.27 (14%), and both ordered only 55% rightly. HSE06 had the measured type of doping in 24 of 26 cases, and the site, shape or spin in 10 of 14, some of them measured on thicker crystals, and two hosts' ionisation energies missed by 3% on average. Before doubtful measurements were set aside those were 25 of 29, 10 of 15 and, for three hosts, 6%. No formation energy was checked against a measurement. In r²SCAN+rVV10, and mostly in Mo and W dichalcogenides, a cell about twice as large moved formation energies and levels by 0.02 eV on average (under 1% of the mean energy or gap), though a shallow carrier's can move by 0.2. In that functional VASP repeated 49 formation energies to 0.02 eV on average (0.7% of their mean size), and 99 levels to under 0.01 eV (0.3% of the gap). In 59 cases from across this kind, a search with three times the starts found an HSE06 state that was over 0.1 eV lower (4% of a typical gap) at 10 of 195 charges, by up to 0.85 eV, though at none in a Mo or W dichalcogenide.", "definitions": "A defect counts as named while its guests stay near their sites and no other atom leaves its own by most of a bond. Other defects of the same atoms, such as swaps, weren't searched in full. Charge transition levels are thermodynamic, between the lowest shapes and spins found at each charge, and include the weakly screened energy of charging a sheet in vacuum. Of the band gaps, only the screened hybrid's and G₀W₀'s have that energy too, so a level just beyond another method's edge (a negative depth) can be inside a free sheet's gap. The screened hybrid's depths can be a few tenths of an eV too large, as its gap is mostly wider than G₀W₀'s and lacks spin–orbit coupling. A substrate or a dielectric would narrow the gap, and make donors and acceptors shallower. A carrier spreads over the cell if its mean weight on the outer half of the atoms is over 60% of that on all. A charge that is only such a carrier isn't counted, and a method that doesn't hold a charge has no value for its levels. A defect that is positive at mid-gap acts as a donor, and one that is negative as an acceptor, while a neutral one may still be a deep trap. There two charges are given where a level lies within 0.1 eV, and a neutral defect's spread carrier counts as given up. The screening length is 2π times the in-plane polarisability. One-electron levels are Kohn–Sham eigenvalues above that method's valence band, aligned by the far atoms with no charge correction. They're among the ten bands on either side of the last filled one, less those that spread over the cell. Without spin or spin–orbit coupling each holds two electrons. HSE06's solid reservoirs have r²SCAN+rVV10's cells, which are scaled to its own minimum unless they hold layers, chains or molecules. In a limit that is rich in one of the host's elements, the monolayer sets the other's, and no further compound is considered. A method in which the monolayer is unstable against its elements has no such limits. Heights count from the bent sheet, and nearest atoms are in Å from the defect's middle, with z along the normal. Moments are Hirshfeld's. A small v is a vacancy.", "notes": ["In HSE06 the level to the charge -2 lies well inside the conduction band, and isn't listed.", "In the screened hybrid the charge +2 isn't listed as stable, since it's the lowest only at Fermi levels where the perfect sheet itself traps carriers, or within 0.05 eV of those."], "host_values": {"lattice_constants_Å": {"HSE06": [3.66], "r²SCAN+rVV10": [3.655], "rev-vdW-DF2": [3.683]}, "bonds_in_HSE06_Å": {"Sn–S": [2.56]}, "band_gap_eV": {"HSE06": 2.52, "screened hybrid": 3.58, "r²SCAN+rVV10": 1.95, "rev-vdW-DF2": 1.48, "r²SCAN+rVV10 with spin–orbit coupling": 1.96, "G₀W₀ from r²SCAN, on HSE06's structure": 3.38}, "valence_band_from_the_vacuum_eV": {"HSE06": -7.44, "screened hybrid": -8.03, "r²SCAN+rVV10": -7.11, "rev-vdW-DF2": -6.95, "r²SCAN+rVV10 with spin–orbit coupling": -7.11}, "static_screening_length_in_r²SCAN+rVV10_Å": 46.2, "carriers_trapped_by_the_perfect_sheet": {"about": "In the same cells and methods, the sheet with no defect was searched for a pair of holes or of electrons that traps itself, from joined atoms and broken bonds, and in HSE06 for a single carrier, from a few distortions. A positive depth means that they are lower trapped than in the band, and a negative one that the state is metastable. No barrier to trapping was calculated, and none of this was checked against a measurement.", "states": [{"carriers": "two holes", "structure_in_HSE06": "Of the host's atoms, these have drawn together: S–S from 3.66 to 2.11 Å. Of the host's atoms, these have drawn apart: S–Sn from 2.56 to 3.73 Å and S–Sn from 2.56 to 3.74 Å. The sheet bends by 0.2 Å across the cell.", "transition": "(+2/0)", "above_the_valence_band_eV": {"HSE06": 0.08, "screened hybrid": 0.51, "r²SCAN+rVV10": -0.37}}]}, "formation_energy_eV_per_formula_unit": {"HSE06": -1.36, "r²SCAN+rVV10": -1.38, "rev-vdW-DF2": -1.11}}, "formation_energy_when_neutral_eV": {"from solid Ga (Cmce), α-Sn and α-S": {"HSE06": 1.21, "r²SCAN+rVV10": 1.5, "rev-vdW-DF2": 1.16}, "on the two limits": "They are lower bounds, since a guest's own compounds with the host's elements may form first, which can raise them by several eV.", "Sn-rich, with Ga from solid Ga (Cmce)": {"HSE06": 0.54, "r²SCAN+rVV10": 0.81, "rev-vdW-DF2": 0.61}, "S-rich, with Ga from solid Ga (Cmce)": {"HSE06": -0.14, "r²SCAN+rVV10": 0.12, "rev-vdW-DF2": 0.05}}, "energy_to_part_it_into_its_two_neutral_defects_eV": {"HSE06": 1.78, "r²SCAN+rVV10": 1.76, "rev-vdW-DF2": 1.42}, "charge_with_the_Fermi_level_at_mid_gap": {"HSE06": "+1", "screened hybrid": "+1", "r²SCAN+rVV10": "+1", "rev-vdW-DF2": "+1"}, "charges_stable_within_the_gap": {"HSE06": [1, 0, -1], "screened hybrid": [1, 0, -1]}, "charge_transition_levels": [{"transition": "(+2/+1)", "from_the_vacuum_eV": {"HSE06": -7.94, "screened hybrid": -8.01, "r²SCAN+rVV10": -7.91, "rev-vdW-DF2": -7.82, "r²SCAN+rVV10 with spin–orbit coupling": -7.91}, "above_the_valence_band_eV": {"HSE06": -0.5, "screened hybrid": 0.02, "r²SCAN+rVV10": -0.8, "rev-vdW-DF2": -0.88, "r²SCAN+rVV10 with spin–orbit coupling": -0.8}, "below_the_conduction_band_eV": {"HSE06": 3.03, "screened hybrid": 3.57, "r²SCAN+rVV10": 2.75, "rev-vdW-DF2": 2.36, "r²SCAN+rVV10 with spin–orbit coupling": 2.75}, "notes_on_the_results": {"caution": ["In HSE06 and the screened hybrid the perfect sheet's own level for trapped holes is deeper than this one or within 0.2 eV of it, so in this step the defect holds them little better, if at all."]}}, {"transition": "(+1/0)", "from_the_vacuum_eV": {"HSE06": -5.6, "screened hybrid": -5.71, "r²SCAN+rVV10": -5.71, "rev-vdW-DF2": -5.86, "r²SCAN+rVV10 with spin–orbit coupling": -5.71}, "above_the_valence_band_eV": {"HSE06": 1.85, "screened hybrid": 2.32, "r²SCAN+rVV10": 1.4, "rev-vdW-DF2": 1.09, "r²SCAN+rVV10 with spin–orbit coupling": 1.4}, "below_the_conduction_band_eV": {"HSE06": 0.68, "screened hybrid": 1.26, "r²SCAN+rVV10": 0.55, "rev-vdW-DF2": 0.4, "r²SCAN+rVV10 with spin–orbit coupling": 0.55}}, {"transition": "(0/-1)", "from_the_vacuum_eV": {"HSE06": -5.32, "screened hybrid": -5.34, "r²SCAN+rVV10": -5.3, "rev-vdW-DF2": -5.5, "r²SCAN+rVV10 with spin–orbit coupling": -5.3}, "above_the_valence_band_eV": {"HSE06": 2.12, "screened hybrid": 2.69, "r²SCAN+rVV10": 1.81, "rev-vdW-DF2": 1.44, "r²SCAN+rVV10 with spin–orbit coupling": 1.81}, "below_the_conduction_band_eV": {"HSE06": 0.4, "screened hybrid": 0.9, "r²SCAN+rVV10": 0.14, "rev-vdW-DF2": 0.04, "r²SCAN+rVV10 with spin–orbit coupling": 0.14}}], "agreement_of_the_methods": "HSE06, r²SCAN+rVV10 and rev-vdW-DF2 agree on the sign of the formation energy from the elements, and span 0.34 eV, or 23% of the largest. HSE06, screened hybrid, r²SCAN+rVV10 and rev-vdW-DF2 agree on its charge at mid-gap. From the vacuum, the 4 functionals' (+2/+1) levels span 0.19 eV, or 8% of HSE06's gap. From the vacuum, the 4 functionals' (+1/0) levels span 0.26 eV, or 10% of HSE06's gap. From the vacuum, the 4 functionals' (0/-1) levels span 0.20 eV, or 8% of HSE06's gap.", "states": [{"charge": 2, "method": "HSE06", "net_spin_μB": 1, "structure": "One Ga lies 0.66 Å along the normal and 0.51 Å sideways from a site of Sn, with 4 S at 2.27 (×2) and 2.30 (×2) Å. From it, that site's other neighbours are 1 S at 3.31 Å. Around a taken site of Sn, S–S has closed from 3.59 to 3.00 Å. A site of S is empty, and around it Sn–Sn is 4.12 Å, against 3.66 Å in the perfect sheet. The two sites are 2.56 Å apart. The sheet bends by 0.3 Å across the cell.", "largest_moments_μB": ["S 0.66", "S 0.26"], "Bader_charges_e": ["Ga +1.35"], "one_electron_levels_in_the_gap_eV": {"HSE06": ["1.49: down, empty, 94% on S, 5% on Sn"], "r²SCAN+rVV10 with spin–orbit coupling": ["0.49: empty", "1.82: empty"]}, "charge_correction_eV": 2.39, "nearest_atoms": ["Ga 0.23 -1.16 -0.74", "S -1.77 -0.04 -0.77", "S 1.48 -1.84 1.07", "S -0.26 -3.16 -1.70", "S 1.74 0.16 -1.84", "S -2.06 -1.98 1.50", "Sn -2.24 2.29 0.03", "Sn 1.84 2.31 -0.48", "Sn 3.50 -0.97 -0.24", "Sn 1.61 -4.14 -0.17", "S -0.31 3.12 -1.42", "S -1.99 4.25 1.50", "S 3.33 1.18 1.16", "S 1.66 4.20 1.26", "Sn -2.07 -4.10 -0.06", "S -3.91 1.20 1.59", "Sn -4.06 -1.03 0.34", "S 3.46 -3.10 -1.62"], "next_states_found": [{"higher_by_eV": {"HSE06": 0.0}, "net_spin_μB": 1, "structure": "One Ga lies 0.65 Å along the normal and 0.42 Å sideways from a site of Sn, with 4 S at 2.27, 2.29 (×2) and 2.31 Å. From it, that site's other neighbours are 1 S at 3.57 Å. A site of S is empty, and around it Sn–Sn is 4.10 Å, against 3.66 Å in the perfect sheet. The two sites are 2.56 Å apart. The sheet bends by 0.3 Å across the cell."}]}, {"charge": 1, "method": "HSE06", "net_spin_μB": 0, "structure": "One Ga lies 0.14 Å along the normal and 0.31 Å sideways from a site of Sn, with 5 S at 2.30, 2.42 (×2) and 2.46 (×2) Å. A site of S is empty, and around it Sn–Sn is 4.07 Å, against 3.66 Å in the perfect sheet. The two sites are 2.56 Å apart.", "Bader_charges_e": ["Ga +1.38"], "one_electron_levels_in_the_gap_eV": {"HSE06": [], "r²SCAN+rVV10 with spin–orbit coupling": []}, "charge_correction_eV": 0.61, "nearest_atoms": ["Ga 0.00 -1.21 -0.18", "S 0.00 -3.08 -1.53", "S -1.69 0.14 -1.36", "S 1.69 0.14 -1.37", "S 1.72 -1.91 1.37", "S -1.72 -1.91 1.37", "Sn -2.03 2.35 -0.32", "Sn 2.03 2.35 -0.32", "Sn 1.82 -4.08 -0.01", "Sn -1.82 -4.08 -0.01", "S 1.81 4.27 1.30", "S -1.81 4.28 1.30", "S 3.60 1.28 1.36", "S -3.60 1.28 1.36", "Sn 3.62 -0.91 0.01", "Sn -3.62 -0.91 0.02", "S 0.00 3.28 -1.53"]}, {"charge": 0, "method": "HSE06", "net_spin_μB": 1, "structure": "One Ga lies 0.24 Å along the normal and 0.32 Å sideways from a site of Sn, with 5 S at 2.31, 2.36, 2.42, 2.47 and 2.53 Å. A site of S is empty, and around it Sn–Sn is 3.86 Å, against 3.66 Å in the perfect sheet. The two sites are 2.56 Å apart. The sheet bends by 0.2 Å across the cell.", "largest_moments_μB": ["Sn 0.33", "S 0.16", "S 0.14", "S 0.14", "S 0.11"], "Bader_charges_e": ["Ga +1.37"], "one_electron_levels_in_the_gap_eV": {"HSE06": ["1.40: up, filled, 63% on S, 36% on Sn", "0.06: down, filled, 92% on S, 6% on Sn", "2.39: down, empty, 64% on S, 36% on Sn"], "r²SCAN+rVV10 with spin–orbit coupling": ["0.07 (×2): filled", "1.26: filled", "1.83: empty"]}, "nearest_atoms": ["Ga 0.03 -1.21 -0.30", "S -1.71 -1.87 1.25", "S -0.01 -3.13 -1.60", "S 1.70 0.07 -1.37", "S 1.69 -1.97 1.37", "S -1.72 0.17 -1.50", "Sn 1.80 2.25 0.09", "Sn -2.02 2.39 -0.44", "Sn 1.81 -4.09 -0.03", "Sn -1.83 -4.07 -0.08", "S -3.59 1.28 1.25", "Sn 3.58 -0.92 0.05", "Sn -3.61 -0.88 -0.12", "S -1.88 4.27 1.29", "S -0.04 3.38 -1.56", "S 3.67 1.15 1.55", "S 1.75 4.48 1.50"], "next_states_found": [{"higher_by_eV": {"HSE06": 0.2}, "net_spin_μB": 1, "structure": "One Ga lies 0.18 Å along the normal and 0.31 Å sideways from a site of Sn, with 5 S at 2.31, 2.42 (×2) and 2.46 (×2) Å. A site of S is empty, and around it Sn–Sn is 4.02 Å, against 3.66 Å in the perfect sheet. The two sites are 2.56 Å apart."}]}, {"charge": -1, "method": "HSE06", "net_spin_μB": 0, "structure": "One Ga lies 0.30 Å along the normal and 0.34 Å sideways from a site of Sn, with 5 S at 2.30, 2.32, 2.42, 2.51 and 2.59 Å. A site of S is empty, and around it Sn–Sn is 3.72 Å, against 3.66 Å in the perfect sheet. The two sites are 2.57 Å apart. The sheet bends by 0.3 Å across the cell.", "Bader_charges_e": ["Ga +1.37"], "one_electron_levels_in_the_gap_eV": {"HSE06": ["0.15: filled, 92% on S, 5% on Sn", "0.19: filled, 92% on S, 7% on Sn", "1.17: filled, 66% on S, 33% on Sn"], "r²SCAN+rVV10 with spin–orbit coupling": ["0.11 (×2): filled", "0.18 (×2): filled", "0.21 (×2): filled", "1.11 (×2): filled"]}, "charge_correction_eV": 0.59, "nearest_atoms": ["Ga 0.06 -1.22 -0.36", "Sn 1.57 2.13 0.51", "S -1.70 -1.84 1.18", "S 1.71 0.05 -1.35", "S -0.02 -3.16 -1.63", "S 1.67 -2.03 1.38", "S -1.74 0.19 -1.58", "Sn -2.00 2.42 -0.50", "Sn 1.80 -4.10 -0.04", "Sn -1.84 -4.06 -0.12", "Sn 3.54 -0.92 0.09", "S -3.59 1.29 1.19", "Sn -3.60 -0.86 -0.19", "S -1.94 4.29 1.30", "S -0.07 3.45 -1.56", "S 3.74 1.03 1.72", "S 1.69 4.67 1.68"]}], "lowest_neutral_shapes_of_the_search": [{"method": "r²SCAN+rVV10, roughly, in the small cell", "above_the_lowest_eV": 0.0, "net_spin_μB": 1, "structure": "One Ga lies 0.25 Å along the normal and 0.31 Å sideways from a site of Sn, with 5 S at 2.31, 2.38, 2.45 and 2.49 (×2) Å. A site of S is empty, and around it Sn–Sn is 3.82 Å, against 3.66 Å in the perfect sheet. The two sites are 2.57 Å apart."}, {"method": "r²SCAN+rVV10, roughly, in the small cell", "above_the_lowest_eV": 1.47, "net_spin_μB": 1, "structure": "One S lies 0.40 Å beyond the sheet's outer plane of atoms, bridging two atoms, with 1 S at 2.08 Å and 1 Ga at 2.23 Å. One Ga lies 0.23 Å along the normal and 0.51 Å sideways from a site of Sn, with 4 S at 2.23 and 2.29 (×3) Å. From it, that site's other neighbours are 1 S at 3.27 Å. A site of S is empty, and around it Sn–Sn is 3.53 Å, against 3.66 Å in the perfect sheet. A site of S is empty, and around it Sn–Sn is 3.85 Å, against 3.66 Å in the perfect sheet. The sheet bends by 0.2 Å across the cell."}, {"method": "r²SCAN+rVV10, roughly, in the small cell", "above_the_lowest_eV": 1.87, "net_spin_μB": 1, "structure": "One S lies 1.12 Å inwards and 0.76 Å sideways from a site of S, with 1 S at 2.09 Å, 1 Ga at 2.23 Å and 1 Sn at 2.75 Å. From it, that site's other neighbours are 1 Sn at 3.04 Å. One Ga lies 0.80 Å along the normal and 0.73 Å sideways from a site of Sn, with 4 S at 2.24 (×2), 2.26 and 2.33 Å. From it, that site's other neighbours are 1 S at 3.13 Å. A site of S is empty, and around it Sn–Sn is 4.00 Å, against 3.66 Å in the perfect sheet. Of the host's atoms, these have drawn apart: S–Sn from 2.57 to 3.06 Å. The sheet bends by 0.4 Å across the cell."}, {"method": "r²SCAN+rVV10, roughly, in the small cell", "above_the_lowest_eV": 1.96, "net_spin_μB": 1, "structure": "One S lies 0.39 Å beyond the sheet's outer plane of atoms, with 1 S at 2.02 Å and 1 Ga at 2.33 Å. One Ga lies 0.33 Å along the normal and 0.39 Å sideways from a site of Sn, with 3 S at 2.33, 2.37 and 2.42 Å and 1 Sn at 3.11 Å. From it, that site's other neighbours are 2 S at 3.18 and 3.37 Å. A site of S is empty, and around it Sn–Sn is 3.80 Å, against 3.66 Å in the perfect sheet. A site of S is empty, and around it Sn–Sn is 3.74 Å, against 3.66 Å in the perfect sheet. The sheet bends by 0.2 Å across the cell."}], "run_times": ["r²SCAN+rVV10 single point in our DFT code (36 atoms): 12 s on 4 vCPUs (AMD EPYC).", "r²SCAN+rVV10 rough relaxations of the search, up to eight in turn, in our DFT code, 14 runs (35 atoms): 33 to 596 s each on 4 vCPUs (AMD EPYC 9755).", "relaxations with a learned potential, and not DFT (35 atoms): 8 s on one shared H100.", "relaxations with the learned potential PET-MAD, and not DFT (35 atoms): 101 s on 16 vCPUs (AMD EPYC).", "r²SCAN+rVV10 single point in our DFT code, 7 runs (107 to 108 atoms): 27 to 118 s each on 16 vCPUs (AMD EPYC, AMD EPYC 9755, Intel Xeon 6975P-C).", "r²SCAN+rVV10 relaxation in our DFT code, 12 runs (107 atoms): 107 to 373 s each on 16 vCPUs (AMD EPYC 9755, Intel Xeon 6975P-C).", "HSE06 single point in our DFT code (108 atoms): 14 s on one H100.", "HSE06 relaxation in our DFT code, 16 runs (107 atoms): 11 to 44 s each on one H100.", "HSE06 search for a lower electronic state in our DFT code, 7 runs (107 atoms): 25 to 29 s each on one H100.", "r²SCAN+rVV10 search for a lower electronic state in our DFT code, 6 runs (107 atoms): 150 to 293 s each on 16 vCPUs (AMD EPYC 9755, Intel Xeon 6975P-C, Intel Xeon Platinum 8488C).", "screened hybrid single point in our DFT code (108 atoms): 26 s on one H200.", "screened hybrid single point with a search for a lower electronic state in our DFT code, 5 runs (107 atoms): 30 to 78 s each on one H100.", "rev-vdW-DF2 single point in our DFT code (108 atoms): 23 s on 16 vCPUs (AMD EPYC).", "rev-vdW-DF2 relaxation with a search for a lower electronic state in our DFT code, 5 runs (107 atoms): 84 to 306 s each on 16 vCPUs (AMD EPYC 9755, Intel Xeon 6975P-C).", "r²SCAN+rVV10 spin–orbit single point in our DFT code (108 atoms): 13 s on one H200.", "r²SCAN+rVV10 spin–orbit single point with a search for a lower electronic state in our DFT code, 5 runs (107 atoms): 11 to 32 s each on one H100."]}